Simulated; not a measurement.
{"formula": "C7H13BF3N", "space_group": "P2_1/m", "property": "refractive index and optical absorption", "method": {"name": "r²SCAN+rVV10 by independent particles, moved to HSE06's gap, without excitons, local fields, phonons or spin–orbit coupling", "program": "dft", "known_error": "In our tests on three crystals of molecules or rare-gas atoms the refractive index was 6 to 9% too high, partly because their relaxed cells are denser than the measured ones."}, "notes": ["The onsets rest on HSE06's gap, which is too narrow in such crystals, and leave out excitons, which lower a real edge and so take back much of that error, or reverse it. In our two tests, that gap lay 0.3 and 0.4 eV above the measured edge of absorption.", "The remaining notes are on the crystal's structure and ground state.", "In a crystal of molecules, the gap in r²SCAN+rVV10 was typically 35 to 45% narrower than by G₀W₀ in our tests."], "values": {"refractive_index_at_long_wavelengths": 1.55, "electronic_permittivity": 2.42, "refractive_index_at_589_nm": 1.56, "birefringence_at_long_wavelengths": 0.008, "birefringence_at_589_nm": 0.008, "abbe_number": 85, "onset_of_direct_absorption_at_1_per_μm_eV": 8.57, "onset_above_band_gap_eV": 0.38, "onset_of_direct_absorption_at_10_per_μm_eV": 9.41, "direct_absorption_at_589_nm_per_μm": 0, "efficiency_of_an_ideal_solar_cell_0.5_μm_thick_by_direct_absorption_percent": 0.0}, "structure": {"cell": {"a": 5.832, "b": 8.552, "c": 7.698, "beta": 95.59}, "sites": [["C", "2e", 0.0274, 0.25, 0.1166], ["C", "2e", 0.1075, 0.25, 0.3128], ["C", "2e", 0.8969, 0.25, 0.4162], ["C", "4f", 0.2482, 0.6051, 0.6334], ["C", "4f", 0.322, 0.6074, 0.8306], ["H", "2e", 0.9497, 0.25, 0.5561], ["H", "4f", 0.0856, 0.1468, 0.051], ["H", "4f", 0.1495, 0.4989, 0.6006], ["H", "4f", 0.2124, 0.1465, 0.3458], ["H", "4f", 0.2559, 0.5066, 0.8957], ["H", "4f", 0.3989, 0.6033, 0.5596], ["H", "4f", 0.5084, 0.6093, 0.8596], ["B", "2e", 0.6927, 0.25, 0.8779], ["N", "2e", 0.7693, 0.25, 0.0859], ["F", "2e", 0.4542, 0.25, 0.8539], ["F", "4f", 0.2166, 0.6159, 0.1909]], "relaxed_in": "r²SCAN+rVV10", "starting_structure": "a measured one from the Crystallography Open Database"}, "ground_state": {"method": "r²SCAN+rVV10", "program": "dft", "energy_above_hull_meV_per_atom": 90, "magnetic_order": "none"}, "notes_on_the_results": {"notes": ["Every transition is moved up by 1.12 eV, which makes the least direct gap 8.25 eV, as in HSE06. The band gap in HSE06 is 8.19 eV, and without phonons nothing is absorbed between the two.", "The transition across r²SCAN+rVV10's least direct gap, at Γ, is weak: its Kane energy 2|p|²/m is 0.14 eV, as a mean over polarisations. That is summed over the 2 transitions within about 0.03 eV of the lowest. The first transition at that point whose mean Kane energy is 1 eV or more lies 1.52 eV higher.", "Direct absorption that is under 1 per μm, but can still matter in a thick piece, begins at the least direct gap of 8.25 eV.", "Some polarisation reaches 1 per μm at 8.41 eV, and at 8.75 eV all of them do, a spread of 0.34 eV. The first polarisation lies at 7° from a and the last at 30° from c, 72° apart.", "Up to 15 eV, the mean ε₂, smoothed by 0.1 eV, has a peak of 4.5 at 14.6 eV.", "The remaining notes are on the crystal's structure and ground state.", "Its volume ends 11% smaller than in the measured structure from which it began. The calculation leaves out thermal and zero-point expansion."]}, "run_times": {"this_property": ["HSE06 single point with band energies (50 atoms, 16 k-points, bands at 5 k-points): 19 s on 16 vCPUs (AMD EPYC).", "r²SCAN+rVV10 single point with independent-particle optics (50 atoms, 48 k-points, 24-point k-mesh for the optics, 186 bands, k·p interpolation between the k-points): 33 s on 16 vCPUs (AMD EPYC).", "r²SCAN+rVV10 single point with independent-particle optics (50 atoms, 48 k-points, 1 k-point for the optics, 84 empty bands): 14 s on 16 vCPUs (AMD EPYC).", "Together these used 18 vCPU-minutes."]}}